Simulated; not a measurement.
{"formula": "Ba2Sr2P2O", "space_group": "I4/mmm", "property": "spin–orbit splittings at the band edges", "method": {"name": "r²SCAN with spin–orbit coupling", "program": "dft", "known_error": "In our tests on 11 semiconductors with no atom heavier than tellurium, r²SCAN's split-off energies were typically 5% under the measured ones (in Carrier and Wei, arXiv:cond-mat/0403409), while its gaps are usually too narrow, and its spin splittings have had only one test against measurement (Sakano et al., arXiv:1205.3005)."}, "notes": ["The bands, and so the gap, were made self-consistent with spin–orbit coupling, with no atom moved.", "The crystal has an inversion, which with time reversal keeps every level twofold, so no band's spins are split.", "Coordinates of k are in the reciprocal axes of the conventional cell."], "caution": "The crystal's structure or ground state is in some doubt; see the notes after the results.", "structure": {"cell": {"a": 4.855, "c": 16.71}, "sites": [["Ba", "4e", 0, 0, 0.1734], ["Sr", "4c", 0, 0.5, 0], ["P", "4e", 0, 0, 0.3697], ["O", "2a", 0, 0, 0]], "relaxed_in": "r²SCAN+rVV10", "starting_structure": "a calculated one, made by putting other elements into a structure from the Materials Project or the Crystallography Open Database and relaxing it with the learned potential PET-OMat"}, "values": {"r²SCAN_gap_without_the_coupling_eV": 0.91, "r²SCAN_gap_with_the_coupling_eV": 0.87, "valence_top_at": "zone-boundary point k = (0, 0, 1)", "conduction_bottom_at": "zone-boundary point k = (0, 0, 1)", "valence_spin_splitting_meV": 0, "valence_spin_splitting_coefficient_α_eV_Å": 0, "conduction_spin_splitting_meV": 0, "conduction_spin_splitting_coefficient_α_eV_Å": 0}, "ground_state": {"method": "r²SCAN+rVV10", "program": "dft", "energy_above_hull_meV_per_atom": 0, "magnetic_order": "none"}, "notes_on_the_results": {"notes": ["Without the coupling, neither edge is a threefold level that lies clear of the other bands, so no split-off energy is given.", "The remaining notes are on the crystal's structure and ground state.", "At its size, the gap in r²SCAN+rVV10 is typically 20 to 40% too narrow, by our tests, and can be under half the real one."]}, "run_times": {"this_property": ["r²SCAN single point, 2 runs (7 atoms): 6 s (75 k-points) and 12 s (243 k-points) on 4 vCPUs (AMD EPYC).", "r²SCAN single point with band energies, 2 runs (7 atoms, 75 k-points): 7 s (bands at 3 k-points) and 12 s (bands at 39 k-points) on 4 vCPUs (AMD EPYC).", "r²SCAN+SOC single point with band energies (7 atoms, 75 k-points, with a search for the band edges over many further k-points): 7 s on 16 vCPUs (AMD EPYC).", "Together these used 4.3 vCPU-minutes."]}}